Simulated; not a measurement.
{"formula": "Cs2CrO4", "space_group": "Pnma", "property": "relaxed structure and ground state", "method": {"name": "RPBE", "program": "dft", "in_general": "The crystal is relaxed with density functional theory in a plane-wave PAW code, using RPBE, a GGA functional, with spin. DFT starts from a learned potential's guess (PET-MAD or PET-OMat) where that lies near the starting structure, and from the starting structure too where the guess goes far. A few collinear magnetic orders are tried wherever a moment survives, and the relaxation keeps the starting symmetry unless such an order lowers it. All this is at 0 K, for perfectly ordered crystals, without zero-point energy, spin–orbit coupling, a Hubbard U or long-range dispersion forces."}, "structure": {"cell": {"a": 8.878, "b": 6.632, "c": 11.948}, "sites": [["Cs", "4c", -0.0007, 0.25, 0.1922], ["Cs", "4c", 0.329, 0.25, 0.9205], ["Cr", "4c", 0.2723, 0.25, 0.5841], ["O", "4c", 0.204, 0.25, 0.4534], ["O", "4c", 0.4592, 0.25, 0.5798], ["O", "8d", 0.2122, 0.0439, 0.6505]], "relaxed_in": "RPBE", "starting_structure": "a measured one from the Crystallography Open Database", "before_relaxation": {"space_group": "Pnma", "cell": {"a": 8.363, "b": 6.226, "c": 11.135}, "sites": [["Cs", "4c", 0.019, 0.25, 0.2], ["Cs", "4c", 0.322, 0.25, 0.917], ["Cr", "4c", 0.242, 0.25, 0.583], ["O", "4c", 0.178, 0.25, 0.447], ["O", "4c", 0.433, 0.25, 0.583], ["O", "8d", 0.178, 0.039, 0.65]]}}, "values": {"volume_Å3_per_atom": 25.13, "density_g_per_cm3": 3.6, "formation_energy_eV_per_atom": -1.962, "band_gap_eV": 3.09, "least_direct_gap_eV": 3.09, "magnetic_order": "none"}, "measured": ["Measured at an unlisted temperature: a = 8.363 Å, b = 6.226 Å and c = 11.135 Å (Miller, Zeitschrift für Kristallographie, 1938; COD 1010443). Cells that old were often given in kX units, and so may be 0.2% too short. The relaxed volume is 21.3% larger. In the measured cell, the relaxed fractional coordinates put every atom within 0.29 Å of its measured place. One Cs atom's nearest neighbours in the measured crystal include O at 3.05 Å, and in the relaxed one those two lie 3.61 Å apart."], "notes_on_the_results": {"notes": ["Relaxed Cs₂CrO₄: space group Pnma, 28 atoms in the primitive cell, 25.13 Å³ per atom, 3.60 g/cm³", "Neighbours: Cs1 has 9 O at 3.15 to 3.61 Å. Cs2 has 10 O at 3.28 to 3.76 Å [1 more O at 4.23 Å]. Cr has 4 O (1 at 1.66 and 3 at 1.67 Å) [CrO₄ tetrahedron]. O1 has 1 Cr at 1.67 Å and 5 Cs at 3.15 to 3.65 Å. O2 has 1 Cr at 1.66 Å and 4 Cs (1 at 3.27, 1 at 3.28 and 2 at 3.60 Å). O3 has 1 Cr at 1.67 Å and 5 Cs at 3.26 to 3.76 Å. The shortest Cs–Cr distance is 3.87 Å.", "DFT ends in this structure both from the starting structure and from a learned potential's guess.", "Formation energy: −1.962 eV per atom, from bcc Cs (space group Im-3m), antiferromagnetic bcc Cr (space group Im-3m) and O₂ molecules.", "Magnetism: no moments. No lower state came from starting with parallel or opposed spins.", "Band gap (RPBE): 3.09 eV, direct, at Γ."]}, "run_times": {"this_calculation": ["The learned potential PET-OMat, first guess at the structure, which DFT may not use (28 atoms): 9 s on 4 vCPUs (AMD EPYC).", "RPBE single point, 7 runs (28 atoms): from 13 s (12 k-points, light settings) to 62 s (16 k-points, spin-polarised) on 4 vCPUs (AMD EPYC), summing to 5.4 min.", "RPBE single point, 3 runs (spin-polarised, light settings): from 6 s (28 atoms, 36 k-points) to 14 s (56 atoms, 24 k-points) on 16 vCPUs (AMD EPYC), summing to 29 s.", "RPBE relaxation, 3 runs (28 atoms): from 33 s (12 k-points, 2 steps) to 87 s (18 k-points, 8 steps) on 4 vCPUs (AMD EPYC), summing to 2.9 min.", "RPBE single point with band energies, 2 runs (28 atoms, 18 k-points): 7 s (bands at 17 k-points) and 10 s (bands at 38 k-points) on 16 vCPUs (AMD EPYC).", "Together these used 46 vCPU-minutes."]}}